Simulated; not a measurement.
{"formula": "Y6Ru2Al", "space_group": "Immm", "property": "relaxed structure and formation energy", "method": {"name": "r²SCAN", "program": "dft", "known_error": "On alloys and other crystals with few anions or none in our tests, it missed measured formation enthalpies by 0.05 eV per atom and volumes by 1.5% on average. Its competing phases and elements may have used any of our builds. Put on one zero, their energies agreed within 0.13 meV per atom in nine of ten, but about one magnetic run in fifty ended in another state."}, "notes": ["A learned potential took the relaxation's first steps, and DFT finished it. No distortion of lower symmetry was looked for, except any that an order of spins or orbitals brings, so the crystal may be unstable against one.", "The hull is built from a list of measured and predicted phases of these elements, in the same method. Most of those were relaxed by a learned potential and then loosely by DFT, which in a few left the potential's cell as it was.", "In our tests the cohesive energies of 22 transition metals missed by 0.4 eV per atom on average, and a compound carries its elements' errors in proportion.", "The states at the Fermi level are averaged over about 0.1 eV.", "A label such as Y1 counts that element's sites, in the structure's order.", "The formation energy is relative to hcp Y (ferromagnetic in r²SCAN, unlike the real metal; the moments lower that metal by about 40 meV per Y atom), hcp Ru and fcc Al.", "Our list of phases has no other structure of this formula, so none was compared."], "values": {"formation_energy_eV_per_atom": -0.345, "energy_above_hull_meV_per_atom": 22, "cohesive_energy_eV_per_atom": 4.89, "band_gap_eV": 0.0, "states_at_fermi_level_per_eV_per_atom": 0.86, "unenhanced_sommerfeld_coefficient_mJ_per_K2_per_mol_of_atoms": 2.02, "density_g_per_cm3": 5.5, "volume_Å3_per_atom": 25.57, "magnetic_order": "none", "dimensions_of_bonding": 3, "is_polar": false, "nearest_neighbours_Å": {"Ru–Ru": 2.59, "Y–Ru": 2.73, "Ru–Al": 3.0, "Y–Al": 3.12}, "neighbours": {"Y1": "2 Ru at 2.74 and 3.19 Å, 2 Al at 3.12 and 3.27 Å and 9 Y at 3.44 to 3.74 Å", "Y2": "3 Ru (1 at 2.73 and 2 at 3.03 Å), 1 Al at 3.44 Å and 8 Y at 3.44 to 3.63 Å", "Y3": "3 Ru (1 at 2.94 and 2 at 2.96 Å), 2 Al at 3.15 and 3.65 Å and 7 Y at 3.44 to 3.64 Å", "Ru1": "8 Y (2 at 2.74, 2 at 2.94 and 4 at 3.03 Å) and 1 Al at 3.00 Å", "Ru2": "1 Ru at 2.59 Å and 8 Y (2 at 2.73, 4 at 2.96 and 2 at 3.19 Å)", "Al1": "12 Y (4 at 3.27, 4 at 3.44 and 4 at 3.65 Å) [icosahedron]", "Al2": "2 Ru at 3.00 Å and 8 Y (4 at 3.12 and 4 at 3.15 Å)"}, "lowest_mixture_of_other_formulas": [{"formula": "Y3Ru", "space_group": "Pnma", "share_of_atoms": 0.768, "formation_energy_eV_per_atom": -0.293, "structure_is_from": "the Materials Project"}, {"formula": "Y2RuAl3", "space_group": "P6_3/mmc", "share_of_atoms": 0.182, "formation_energy_eV_per_atom": -0.673, "structure_is_by_analogy": true}, {"formula": "Y3Al2", "space_group": "I4/mcm", "share_of_atoms": 0.051, "formation_energy_eV_per_atom": -0.4, "structure_is_by_analogy": true}], "energy_above_that_mixture_meV_per_atom": 22}, "structure": {"cell": {"a": 9.359, "b": 9.495, "c": 10.36}, "sites": [["Y", "8l", 0, 0.3029, 0.2411], ["Y", "8m", 0.1857, 0, 0.1713], ["Y", "8n", 0.2823, 0.3191, 0], ["Ru", "4g", 0, 0.1836, 0], ["Ru", "4i", 0, 0, 0.3752], ["Al", "2b", 0, 0.5, 0.5], ["Al", "2d", 0.5, 0, 0.5]], "relaxed_in": "r²SCAN", "before_relaxation": {"source": "a calculated one from the Alexandria database", "space_group": "Immm", "cell": {"a": 9.385, "b": 9.434, "c": 10.426}, "sites": [["Y", "8l", 0, 0.3031, 0.2423], ["Y", "8m", 0.1873, 0, 0.1706], ["Y", "8n", 0.2823, 0.3185, 0], ["Ru", "4g", 0, 0.1835, 0], ["Ru", "4i", 0, 0, 0.3738], ["Al", "2b", 0, 0.5, 0.5], ["Al", "2d", 0.5, 0, 0.5]]}}, "notes_on_the_results": {"notes": ["No lower state came from starting with parallel or opposed spins. The first, coarse run had moments, which died in the relaxation."]}, "run_times": {"relaxation_and_ground_state": ["The learned potential PET-MAD, first guess at the structure, which DFT may not use (18 atoms): 12 s on 4 vCPUs (AMD EPYC).", "r²SCAN single point, 2 runs (18 atoms): 23 s (72 k-points, light settings) and 63 s (3×3×3 k-mesh, spin-polarised) on 4 vCPUs (Intel Xeon).", "r²SCAN single point, 10 runs (18 atoms): from 9 s to 43 s (both of those: 72 k-points, spin-polarised, light settings) on 16 vCPUs, summing to 3.6 min.", "r²SCAN relaxation, 2 runs (18 atoms, 96 k-points, spin-polarised, 5 steps): 28 to 61 s each on 16 vCPUs.", "r²SCAN single point with band energies (18 atoms, 108 k-points, bands at 107 k-points): 31 s on 16 vCPUs (Intel Xeon).", "Together these used 97 vCPU-minutes."]}}